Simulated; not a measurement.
{"formula": "Y6InAs2Te3", "space_group": "C2/m", "property": "Bader charges", "method": {"name": "r²SCAN+rVV10, with Bader's analysis of the density", "program": "our DFT code", "known_error": "In our tests on over 100 crystals, our DFT code's and VASP's mean charges of an element differed by 0.01 e in the median, and by about 0.3 e at most, in perchlorates, where our DFT code's match a calculation with all the electrons."}, "notes": ["Sites are numbered by element in the order of the structure's list, and are given only where an element's atoms differ by 0.05 e or more.", "A Bader charge is not an oxidation state: in a salt it's usually smaller, and in an alloy it also counts how the atoms share the space.", "Our own script averages the atoms' charges, and gives any maximum of the density on a bond between two like atoms of a non-metal or metalloid to those atoms.", "Electrons between the atoms, as in an electride, count as an atom's unless the density has a maximum there.", "The values leave out spin–orbit coupling."], "values": {"mean_charges_e": {"Y": 1.71, "In": -1.94, "As": -1.97, "Te": -1.45}, "charges_of_unlike_sites_e": {"Y1": 1.72, "Y2": 1.76, "Y3": 1.64}, "mean_basin_volumes_Å3": {"Y": 16.8, "In": 39.8, "As": 34.8, "Te": 40.6}}, "structure": {"cell": {"a": 18.735, "b": 4.201, "c": 8.692, "beta": 104.13}, "sites": [["Y", "4i", 0.1646, 0, 0.1041], ["Y", "4i", 0.174, 0, 0.5671], ["Y", "4i", 0.4929, 0, 0.7515], ["In", "2a", 0, 0, 0], ["As", "4i", 0.3317, 0, 0.6625], ["Te", "2c", 0, 0, 0.5], ["Te", "4i", 0.3335, 0, 0.1686]], "relaxed_in": "r²SCAN+rVV10", "starting_structure": "a calculated one from the Alexandria database"}, "ground_state": {"method": "r²SCAN+rVV10", "program": "our DFT code", "energy_above_hull_meV_per_atom": 48, "magnetic_order": "none"}, "run_times": {"this_property": ["Our DFT code, r²SCAN+rVV10 single point with Bader charges (12 atoms, 288 k-points): 24 s on 16 vCPUs (AMD EPYC)."]}}